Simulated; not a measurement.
{"formula": "C18H10Cl2N2", "space_group": "P2_1/c", "property": "refractive index and optical absorption", "method": {"name": "r²SCAN+rVV10 by independent particles, moved to HSE06's gap, without excitons, local fields, phonons or spin–orbit coupling", "program": "dft", "known_error": "In our tests on three crystals of molecules or rare-gas atoms the refractive index was 6 to 9% too high, partly because their relaxed cells are denser than the measured ones."}, "notes": ["Local fields, which are strong in a molecule or a molecular ion, would lower the index most along its bonds, and can halve the birefringence.", "The onsets rest on HSE06's gap, which is too narrow in such crystals, and leave out excitons, which lower a real edge and so take back much of that error, or reverse it. In our two tests, that gap lay 0.3 and 0.4 eV above the measured edge of absorption.", "Coordinates of k are in the reciprocal axes of the conventional cell.", "The remaining notes are on the crystal's structure and ground state.", "In a crystal of molecules, the gap in r²SCAN+rVV10 was typically 35 to 45% narrower than by G₀W₀ in our tests."], "values": {"refractive_index_at_long_wavelengths": 2.04, "electronic_permittivity": 4.17, "refractive_index_at_589_nm": 2.19, "refractive_index_at_589_nm_by_polarisation": {"at 19° from c": 1.7, "along b": 2.08, "at 29° from a": 2.68}, "birefringence_at_long_wavelengths": 0.764, "birefringence_at_589_nm": 0.979, "abbe_number": 7.1, "onset_of_direct_absorption_at_1_per_μm_eV": 2.91, "onset_above_band_gap_eV": 0.06, "onset_of_direct_absorption_at_10_per_μm_eV": 2.95, "direct_absorption_at_589_nm_per_μm": 0, "efficiency_of_an_ideal_solar_cell_0.5_μm_thick_by_direct_absorption_percent": 5.5}, "structure": {"cell": {"a": 14.649, "b": 5.768, "c": 7.663, "beta": 100.07}, "sites": [["C", "4e", 0.04, 0.2201, 0.463], ["C", "4e", 0.0503, 0.6594, 0.1105], ["C", "4e", 0.0907, 0.0574, 0.5753], ["C", "4e", 0.1846, 0.0542, 0.6709], ["C", "4e", 0.197, 0.6618, 0.2602], ["C", "4e", 0.2583, 0.2104, 0.6837], ["C", "4e", 0.2815, 0.7238, 0.3626], ["C", "4e", 0.3422, 0.1449, 0.7851], ["C", "4e", 0.3544, 0.5684, 0.3733], ["H", "4e", 0.0697, 0.1147, 0.9352], ["H", "4e", 0.1037, 0.5598, 0.7769], ["H", "4e", 0.2514, 0.1245, 0.115], ["H", "4e", 0.2913, 0.611, 0.9304], ["H", "4e", 0.4212, 0.6121, 0.4506], ["N", "4e", 0.116, 0.7125, 0.7207], ["Cl", "4e", 0.4361, 0.1664, 0.3057]], "relaxed_in": "r²SCAN+rVV10", "starting_structure": "a measured one from the Crystallography Open Database"}, "ground_state": {"method": "r²SCAN+rVV10", "program": "dft", "energy_above_hull_meV_per_atom": 255, "magnetic_order": "none"}, "notes_on_the_results": {"notes": ["Every transition is moved up by 0.60 eV, which makes the least direct gap 2.91 eV, as in HSE06. The band gap in HSE06 is 2.86 eV, and without phonons nothing is absorbed between the two.", "The transition across r²SCAN+rVV10's least direct gap, at the zone-boundary point k = (0.5, 0.5, −0.5), is weak: its Kane energy 2|p|²/m is 0.49 eV, as a mean over polarisations. Several states lie at each end, and the Kane energy is summed over those at one end. The first transition at that point whose mean Kane energy is 1 eV or more lies 0.71 eV higher. But absorption is strong just above that gap, so the transition across the least direct gap doesn't describe the edge.", "Up to 10 eV, the mean ε₂, smoothed by 0.1 eV, has 7 peaks, of which the lowest in energy and the most prominent are 1.7 at 3.0 eV, 8.0 at 3.7 eV, 6.6 at 4.5 eV and 3.9 at 5.8 eV.", "Sunlight (AM1.5G) offers 2.7 mA/cm² above the band gap of 2.86 eV, of which a film 500 nm thick on a mirror, with no reflection at its front, absorbs 2.3 by direct transitions. With only the radiative loss of a perfect absorber with that gap, a film's efficiency would be 5.5%."]}, "run_times": {"this_property": ["HSE06 single point with band energies (64 atoms, 18 k-points, bands at 8 k-points): 49 s on 32 vCPUs (Intel Xeon).", "r²SCAN+rVV10 single point with independent-particle optics (64 atoms, 32 k-points, 16-point k-mesh for the optics, 261 bands, k·p interpolation between the k-points): 1.9 min on 16 vCPUs (Intel Xeon).", "r²SCAN+rVV10 single point with independent-particle optics (64 atoms, 32 k-points, 1 k-point for the optics, 83 empty bands): 33 s on 16 vCPUs (Intel Xeon).", "Together these used 65 vCPU-minutes."]}}